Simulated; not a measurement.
{"material": "amorphous SiO₂/largely crystalline HfO₂ with an oxide layer of 75% Ga and 25% Tl", "family": "dipole layers between amorphous silica and largely crystalline hafnia", "design": {"dopant": "Tl", "codopant": "Ga", "share": 75}, "added_cations_1e14_per_cm2": {"Ga": 5.44, "Tl": 1.81}, "method": "Learned potentials made this structure. NEP89 quenched the two films, and PET-MAD relaxed them, and then, with every mass set to 25 u, melted the middle of the stack at 5000 K, held it at 3200 K for 4.5 ps, cooled it to 1400 K in 9 ps and then to 100 K, and relaxed it. r²SCAN at 500 eV (PAW, Γ point, dipole correction) then relaxed it for up to 12 steps, towards 0.12 eV/Å. Atoms tagged 0 stayed where the potentials put them, and those tagged 2 moved as one body. The undoped stacks' and crystalline oxides' values were calculated beforehand in the DFT code, with the same PAW files. A threshold shift is the vacuum step of a blank, which is the same stack with a layer of HfO₂, less this stack's.", "check_against_measurements": "This method missed its check: for six elements, differences between mean shifts were 0.32 V off, where 0.25 was allowed and predicting no change gives 0.44. That supports a large change's direction, and not its size. The other quantities are unchecked. No measured shift was compared for Ga. No measured shift was compared for Tl.", "limits": "There is no silicon channel, gate metal or fixed charge, and the layer was put at the interface by hand. The potentials have no explicit long-range electrostatics. PET-MAD's energies favour large dipoles more than r²SCAN's do, so it probably exaggerates differences between layers. The slab's free faces can set its gap. The melt's height is fixed by an assumed volume for each oxide, which the added thickness mostly repeats.", "note": "This is one small glass. Its step scatters from glass to glass by 0.6 to 1.2 V, depending on the layer, so only the mean of many is a prediction. A state's shares are as the DFT code divides it among the atoms, and another division would give other shares.", "zero_of_the_shifts": "The blank only adds HfO₂ to HfO₂, which should shift nothing, yet its vacuum step lies 0.26 ± 0.05 V from that of the stack with no layer, for an unknown cause. So the zero of these shifts is unsure by about that much, and those from the blank were mostly more negative than the measured ones.", "threshold_shift_of_all_cells_V": {"mean": -0.435, "standard_error": 0.077, "cells": 125, "mean_from_the_stack_with_no_layer": -0.174}, "r2SCAN": {"vacuum_step_hafnia_less_silica_eV": -0.595, "slab_gap_eV": 3.73, "highest_filled_state_shares": {"O": 0.65, "Si": 0.0, "Hf": 0.04, "Ga": 0.01, "Tl": 0.29}, "lowest_empty_state_shares": {"O": 0.45, "Si": 0.01, "Hf": 0.27, "Ga": 0.1, "Tl": 0.17}, "threshold_shift_V": -0.993, "largest_force_left_eV_per_angstrom": 0.109, "dopants": {"Ga": {"effective_coordination_number": 3.93, "oxygen_bond_angstrom": 1.847, "share_of_its_oxygens_on_Si": 0.38, "share_of_its_oxygens_on_Hf": 0.62}, "Tl": {"effective_coordination_number": 5.86, "oxygen_bond_angstrom": 2.857, "share_of_its_oxygens_on_Si": 0.29, "share_of_its_oxygens_on_Hf": 0.64}}, "Si_O_Si_bridges": 43, "oxygens_on_one_Si": 10, "O_O_bonds": 0}, "structure_from_the_learned_potentials": {"cell_angstrom": [10.5, 10.5, 29.0], "elements": "O Si O O Si O O O O O O O Si Si O O Si Si O O Si O O O O O O Si Si O Si Si O Si Si Si O Si O O O Si Si O O O O O Si Si O O Si Si O O O O O O Si O O O O Si O O O O Si O O O O Hf O O Hf O O O O O O O Hf O O O O O O Hf O O O O Hf O O O Hf Hf O O Hf Hf O O O O O O O O Hf O Hf O Hf Hf O Hf O Hf O Hf O Hf Hf O Hf O O Hf O Hf Hf O O Hf O Hf Ga Ga O Tl Ga Ga O O Ga Tl O O O O O O Ga O", "tags": "111010100010011100000100100111111011000101011111000100100001010010110010122222112211112221212122112212111122211111121222122221212111212122211211111111111111111111", "positions_angstrom": [[3.477, 5.74, 10.312], [2.426, 6.539, 11.237], [0.957, 2.62, 12.626], [10.174, 3.996, 5.435], [8.63, 2.807, 10.679], [6.128, 1.006, 5.913], [5.622, 1.144, 10.415], [4.032, 7.667, 8.536], [0.287, 7.834, 7.751], [8.171, 8.088, 8.1], [5.328, 10.304, 12.792], [9.475, 1.37, 5.826], [5.433, 10.312, 6.807], [3.641, 4.23, 9.782], [9.533, 8.696, 10.107], [0.004, 10.462, 12.636], [9.619, 8.668, 8.501], [2.504, 10.096, 7.069], [2.319, 4.42, 5.814], [2.261, 8.677, 6.267], [0.765, 8.012, 6.206], [7.35, 7.116, 10.295], [1.303, 0.606, 6.696], [10.314, 9.224, 5.596], [8.752, 8.322, 12.43], [5.412, 8.695, 6.49], [7.575, 3.194, 5.737], [3.183, 4.561, 14.861], [5.532, 10.216, 11.205], [5.076, 3.76, 10.342], [8.131, 8.437, 10.93], [10.263, 1.542, 12.994], [9.808, 3.797, 10.039], [4.936, 7.294, 7.232], [5.893, 3.796, 11.764], [1.911, 3.806, 12.087], [6.409, 2.52, 8.039], [6.594, 1.3, 9.1], [6.242, 6.45, 7.679], [2.543, 3.356, 10.643], [8.523, 5.543, 8.659], [10.125, 8.952, 13.153], [10.264, 0.127, 6.48], [8.073, 1.631, 9.692], [2.97, 4.028, 13.324], [5.928, 7.702, 14.094], [5.798, 5.263, 12.475], [7.015, 9.584, 10.91], [9.132, 2.937, 6.144], [0.816, 5.0, 6.067], [6.099, 10.469, 8.29], [2.077, 7.835, 10.315], [6.217, 2.586, 6.414], [9.75, 4.507, 8.533], [3.312, 7.139, 12.48], [9.269, 3.171, 7.748], [0.504, 5.069, 7.665], [4.152, 6.164, 6.356], [0.719, 6.55, 5.503], [4.326, 9.312, 10.578], [3.755, 4.588, 6.586], [5.544, 2.679, 12.859], [2.544, 9.824, 8.661], [3.454, 4.271, 8.15], [9.878, 8.891, 14.73], [7.463, 6.754, 8.672], [7.443, 3.784, 11.209], [9.098, 2.052, 12.01], [3.888, 0.28, 6.666], [4.923, 3.544, 6.088], [3.256, 8.671, 9.55], [9.679, 10.195, 7.943], [2.042, 7.824, 18.356], [2.805, 2.492, 21.545], [0.079, 2.483, 21.74], [4.209, 7.733, 22.035], [2.837, 0.734, 23.496], [8.088, 0.735, 23.496], [4.954, 0.842, 17.742], [2.99, 10.036, 17.381], [0.073, 5.98, 21.744], [8.083, 4.234, 23.511], [4.185, 4.609, 19.621], [6.97, 4.074, 18.396], [5.16, 0.945, 15.585], [9.135, 5.948, 17.509], [9.456, 4.23, 22.035], [2.833, 4.232, 23.506], [0.398, 0.728, 23.555], [1.378, 5.374, 11.789], [2.796, 5.977, 21.548], [9.495, 7.667, 19.904], [8.046, 5.978, 21.55], [8.375, 6.032, 19.407], [8.055, 2.494, 21.55], [0.079, 9.478, 21.736], [9.068, 2.682, 17.484], [5.096, 8.752, 16.96], [1.546, 2.482, 23.127], [8.085, 7.731, 23.5], [1.408, 1.983, 16.664], [5.644, 7.738, 23.565], [3.205, 7.942, 16.696], [6.741, 7.637, 17.026], [3.954, 7.78, 19.975], [9.123, 4.194, 19.931], [4.209, 4.234, 22.035], [6.797, 2.486, 23.132], [5.325, 9.482, 21.743], [3.369, 8.87, 14.821], [9.163, 0.795, 19.881], [3.585, 6.166, 14.732], [4.131, 0.427, 19.647], [4.491, 3.868, 15.515], [1.441, 7.237, 15.766], [0.394, 7.731, 23.56], [8.028, 4.304, 16.55], [5.649, 0.734, 23.558], [9.461, 7.729, 22.032], [5.642, 4.234, 23.564], [2.851, 9.423, 19.495], [4.214, 0.736, 22.031], [2.833, 7.731, 23.502], [6.793, 5.983, 23.135], [5.33, 2.487, 21.742], [8.098, 2.427, 19.251], [5.322, 5.986, 21.749], [9.577, 9.536, 19.068], [2.803, 9.481, 21.547], [2.877, 6.12, 19.382], [0.588, 5.672, 16.731], [10.046, 10.394, 17.163], [1.545, 9.478, 23.127], [1.28, 5.25, 18.527], [8.055, 9.481, 21.548], [5.059, 4.478, 17.733], [0.391, 4.23, 23.561], [9.466, 0.73, 22.03], [6.795, 9.483, 23.129], [6.708, 1.192, 18.504], [7.149, 9.418, 15.549], [1.541, 5.978, 23.131], [8.388, 8.673, 17.636], [5.346, 9.563, 14.61], [1.321, 0.347, 17.328], [8.869, 9.643, 15.983], [0.852, 7.942, 12.873], [1.603, 2.771, 19.289], [10.325, 2.54, 16.009], [4.858, 6.499, 13.355], [1.016, 10.208, 19.174], [9.888, 4.355, 15.646], [5.582, 2.542, 14.678], [8.271, 5.708, 13.216], [7.168, 3.153, 15.293], [6.52, 5.722, 16.39], [9.854, 1.578, 14.548], [6.694, 6.871, 18.843], [3.897, 6.174, 17.528], [1.907, 4.489, 15.796], [2.214, 7.637, 14.016], [4.358, 2.647, 17.791]]}, "structure_after_r2SCAN": {"cell_angstrom": [10.5, 10.5, 29.0], "elements": "O Si O O Si O O O O O O O Si Si O O Si Si O O Si O O O O O O Si Si O Si Si O Si Si Si O Si O O O Si Si O O O O O Si Si O O Si Si O O O O O O Si O O O O Si O O O O Si O O O O Hf O O Hf O O O O O O O Hf O O O O O O Hf O O O O Hf O O O Hf Hf O O Hf Hf O O O O O O O O Hf O Hf O Hf Hf O Hf O Hf O Hf O Hf Hf O Hf O O Hf O Hf Hf O O Hf O Hf Ga Ga O Tl Ga Ga O O Ga Tl O O O O O O Ga O", "tags": "111010100010011100000100100111111011000101011111000100100001010010110010122222112211112221212122112212111122211111121222122221212111212122211211111111111111111111", "positions_angstrom": [[3.479, 5.752, 10.29], [2.432, 6.555, 11.21], [0.998, 2.649, 12.616], [10.174, 3.996, 5.435], [8.648, 2.823, 10.659], [6.128, 1.006, 5.913], [5.588, 1.173, 10.375], [4.032, 7.667, 8.536], [0.287, 7.834, 7.751], [8.171, 8.088, 8.1], [5.31, 10.413, 12.731], [9.475, 1.37, 5.826], [5.433, 10.312, 6.807], [3.661, 4.247, 9.77], [9.525, 8.704, 10.102], [0.023, 10.504, 12.534], [9.619, 8.668, 8.501], [2.504, 10.096, 7.069], [2.319, 4.42, 5.814], [2.261, 8.677, 6.267], [0.765, 8.012, 6.206], [7.352, 7.127, 10.291], [1.303, 0.606, 6.696], [10.314, 9.224, 5.596], [8.754, 8.364, 12.408], [5.412, 8.695, 6.49], [7.575, 3.194, 5.737], [3.288, 4.676, 14.792], [5.513, 10.249, 11.164], [5.12, 3.824, 10.288], [8.116, 8.463, 10.917], [10.298, 1.568, 12.949], [9.841, 3.797, 10.026], [4.936, 7.294, 7.232], [5.935, 3.893, 11.702], [1.95, 3.836, 12.072], [6.409, 2.52, 8.039], [6.594, 1.3, 9.1], [6.242, 6.45, 7.679], [2.586, 3.361, 10.639], [8.523, 5.543, 8.659], [10.158, 8.992, 13.065], [10.264, 0.127, 6.48], [8.071, 1.629, 9.705], [3.027, 4.102, 13.275], [6.011, 7.826, 14.021], [5.862, 5.365, 12.397], [6.996, 9.605, 10.875], [9.132, 2.937, 6.144], [0.816, 5.0, 6.067], [6.099, 10.469, 8.29], [2.064, 7.832, 10.275], [6.217, 2.586, 6.414], [9.75, 4.507, 8.533], [3.353, 7.181, 12.411], [9.269, 3.171, 7.748], [0.504, 5.069, 7.665], [4.152, 6.164, 6.356], [0.719, 6.55, 5.503], [4.32, 9.317, 10.564], [3.755, 4.588, 6.586], [5.592, 2.77, 12.782], [2.544, 9.824, 8.661], [3.454, 4.271, 8.15], [9.969, 8.954, 14.646], [7.463, 6.754, 8.672], [7.481, 3.843, 11.138], [9.114, 2.116, 12.014], [3.888, 0.28, 6.666], [4.923, 3.544, 6.088], [3.253, 8.672, 9.542], [9.679, 10.195, 7.943], [2.148, 7.998, 18.191], [2.932, 2.706, 21.354], [0.207, 2.698, 21.549], [4.337, 7.947, 21.844], [2.965, 0.949, 23.305], [8.216, 0.95, 23.306], [5.086, 1.07, 17.64], [3.194, 10.18, 17.227], [0.2, 6.194, 21.553], [8.21, 4.449, 23.32], [4.312, 4.809, 19.49], [7.123, 4.244, 18.227], [5.242, 1.082, 15.508], [9.214, 6.154, 17.278], [9.583, 4.445, 21.845], [2.96, 4.446, 23.315], [0.526, 0.943, 23.364], [1.387, 5.388, 11.756], [2.924, 6.192, 21.357], [9.603, 7.863, 19.707], [8.174, 6.192, 21.359], [8.488, 6.23, 19.212], [8.183, 2.708, 21.359], [0.207, 9.693, 21.546], [9.249, 2.846, 17.352], [5.24, 8.789, 16.68], [1.674, 2.697, 22.937], [8.213, 7.945, 23.31], [1.595, 2.082, 16.433], [5.772, 7.952, 23.374], [3.32, 8.058, 16.54], [6.933, 7.762, 16.742], [4.081, 7.969, 19.782], [9.262, 4.415, 19.741], [4.336, 4.449, 21.844], [6.925, 2.7, 22.941], [5.453, 9.697, 21.553], [3.414, 9.005, 14.674], [9.326, 1.001, 19.702], [3.691, 6.274, 14.668], [4.26, 0.629, 19.505], [4.619, 3.998, 15.409], [1.533, 7.352, 15.624], [0.522, 7.946, 23.369], [8.154, 4.42, 16.373], [5.776, 0.949, 23.367], [9.588, 7.943, 21.842], [5.769, 4.449, 23.373], [2.992, 9.608, 19.322], [4.342, 0.95, 21.841], [2.961, 7.945, 23.312], [6.92, 6.198, 22.945], [5.458, 2.701, 21.552], [8.255, 2.622, 19.107], [5.45, 6.2, 21.558], [9.7, 9.734, 18.887], [2.931, 9.696, 21.356], [2.978, 6.302, 19.222], [0.677, 5.812, 16.586], [10.227, 10.528, 16.99], [1.673, 9.693, 22.937], [1.357, 5.439, 18.395], [8.183, 9.696, 21.357], [5.21, 4.688, 17.615], [0.519, 4.444, 23.371], [9.593, 0.945, 21.839], [6.923, 9.697, 22.939], [6.862, 1.402, 18.343], [7.291, 9.632, 15.316], [1.669, 6.193, 22.941], [8.454, 8.931, 17.478], [5.419, 9.695, 14.546], [1.5, 0.468, 17.15], [8.987, 9.883, 15.817], [0.875, 7.977, 12.754], [1.752, 2.951, 19.077], [10.474, 2.652, 15.886], [4.943, 6.613, 13.297], [1.157, 10.377, 18.991], [10.019, 4.457, 15.475], [5.679, 2.653, 14.59], [8.416, 5.676, 13.055], [7.293, 3.226, 15.164], [6.656, 5.822, 16.16], [9.913, 1.579, 14.513], [6.794, 7.001, 18.557], [3.994, 6.314, 17.388], [2.028, 4.602, 15.743], [2.266, 7.774, 13.895], [4.507, 2.861, 17.697]]}, "run_times": ["melt and quench of 2 cells with the learned potential PET-MAD, 64 runs (162 atoms): 3,101 to 7,456 s each on 4 vCPUs (AMD EPYC, Intel Xeon).", "r²SCAN relaxation, 126 runs (162 atoms): 112 to 1,014 s each on 16 vCPUs (AMD EPYC, Intel Xeon).", "HSE06 single point, 4 runs (162 atoms): 435 to 557 s each on 16 vCPUs (AMD EPYC)."]}